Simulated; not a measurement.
{"formula": "Ca5Ag4Au", "space_group": "P4/mmm", "property": "Bader charges", "method": {"name": "r²SCAN, with Bader's analysis of the density", "program": "our DFT code", "known_error": "In our tests on over 100 crystals, our DFT code's and VASP's mean charges of an element differed by 0.01 e in the median, and by about 0.3 e at most, in perchlorates, where our DFT code's match a calculation with all the electrons."}, "notes": ["Sites are numbered by element in the order of the structure's list, and are given only where an element's atoms differ by 0.05 e or more.", "A Bader charge is not an oxidation state: in a salt it's usually smaller, and in an alloy it also counts how the atoms share the space.", "Our own script averages the atoms' charges, and gives any maximum of the density on a bond between two like atoms of a non-metal or metalloid to those atoms.", "Electrons between the atoms, as in an electride, count as an atom's unless the density has a maximum there.", "The values leave out spin–orbit coupling."], "values": {"mean_charges_e": {"Ca": 1.35, "Ag": -1.3, "Au": -1.53}, "charges_of_unlike_sites_e": {"Ag1": -1.33, "Ag2": -1.27}, "mean_basin_volumes_Å3": {"Ca": 14.8, "Ag": 34.5, "Au": 34.8}}, "structure": {"cell": {"a": 3.672, "c": 18.323}, "sites": [["Ca", "1a", 0, 0, 0], ["Ca", "2g", 0, 0, 0.2016], ["Ca", "2g", 0, 0, 0.405], ["Ag", "2h", 0.5, 0.5, 0.1009], ["Ag", "2h", 0.5, 0.5, 0.3019], ["Au", "1d", 0.5, 0.5, 0.5]], "relaxed_in": "r²SCAN", "starting_structure": "a calculated one from the Alexandria database"}, "ground_state": {"method": "r²SCAN", "program": "our DFT code", "energy_above_hull_meV_per_atom": 31, "magnetic_order": "none"}, "run_times": {"this_property": ["Our DFT code, r²SCAN single point with Bader charges (10 atoms, 392 k-points): 33 s on 4 vCPUs (AMD EPYC)."]}}